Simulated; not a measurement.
{"layers_of": "PtCp", "formula": "PtC5H5", "series": "Only the coverage changes.", "abbreviations": {"Cp": "cyclopentadienyl, C5H5"}, "face": "Pt(111)", "about": "Part of a network of reactions for the thermal atomic layer deposition of Pt on itself. The slab was cut from the crystal at rev-vdW-DF2's lattice (a = 3.954 Å), and is 6.8 Å thick, with its lowest 50% of atoms held. In rev-vdW-DF2's tests of this slab with Cl, CO and an adatom, a finer k-mesh than the energies' moved an energy of adsorption by up to 0.02 eV (1.5%), a wider cell (where the site was the same) by 0.03 eV (1.7%), and more held layers by 0.04 eV (2.7%), where the percentages are of those energies' mean size.", "method": "Plane-wave PAW DFT in our DFT code. rev-vdW-DF2 made the structures and vibrations, from starts that learned potentials proposed, and r²SCAN+rVV10, optB88-vdW and RPBE are single points on those structures. optB88-vdW is close kin to rev-vdW-DF2, so their agreement shows little. RPBE has no dispersion, so it binds large fragments too weakly, to the slab and to each other. A star marks what is adsorbed. Energies are electronic, with no zero-point energy unless they say so. PET-MAD ran with D3 dispersion. The slab is Pt76, with its lowest 38 atoms held, in a cell of 1.29 nm² by 27.5 Å, with a dipole correction. Its k-mesh is 2×2 shifted for structures and 3×3 shifted for energies, which are extrapolated from a Gaussian smearing of 0.2 eV. Each energy had a search for lower electronic states. rev-vdW-DF2's also tested for a magnet, and the other methods have spin only where it found one. Each layer is the lowest that was found with every copy whole and touching the slab, and with no atom of the slab over about 1.8 Å from its site. It has to repeat with the cell, so an order that doesn't fit is missed. Copies may not come within bonding distance, of about 1.25 single bonds, except by metal, Si or B atoms, or as bare P. Nothing here tests a layer against breaking up, or against a compound of the film. The cell holds only a few copies, and some counts can't pack evenly in it. So where the binding jumps, and by how much, depends on the cell as well as on the ligand. ", "known_errors": ["Against 9 binding energies of H, O and small molecules on Ru, Rh and Ir, derived from measurements, the mean absolute error was 0.33 eV (29% of the mean size) in rev-vdW-DF2, 0.49 (43%) in r²SCAN+rVV10, 0.33 (29%) in optB88-vdW and 0.29 (25%) in RPBE. In rev-vdW-DF2, all of them were too strong. RPBE's error is mostly that of NH₃ and two alkanes, which it binds too weakly or not at all. In rev-vdW-DF2, 7 differences between them of over 0.2 eV (0.61 on average) were 25% off, and 100% had the right sign. So rev-vdW-DF2 missed our pass mark (0.2 eV and 25%, with differences under 50% off and 85% right in sign). Trends between faces are barely tested. No measured case had a halogen, a precursor or a large ligand, or was on Mo or a compound.", "Against the 7 densest layers seen in vacuum on Ru and Rh, the mean absolute error was 0.10 of a layer (17% of the mean size) in rev-vdW-DF2, 0.14 (23%) in r²SCAN+rVV10, 0.10 (17%) in optB88-vdW and 0.08 (14%) in RPBE. Ours end where one more molecule binds by under 30 kT, partly at assumed temperatures, and Cl's and Br's were 56% and 31% too dense in rev-vdW-DF2, though slow sticking may limit the measured ones. Against 2 measured falls of binding with coverage on Ru, the mean absolute error was 0.18 eV (41% of the mean size) in rev-vdW-DF2, 0.15 (34%) in r²SCAN+rVV10, 0.18 (40%) in optB88-vdW and 0.07 (16%) in RPBE. So rev-vdW-DF2 met our pass mark (20% in the layers, and 0.2 eV and 50% in the falls). No measured case was of a large ligand, or on Mo or a compound.", "For 42 random fragments and faces, a search twice as long from another seed differed by 0.010 eV a copy on average over 216 counts (4% of their mean change with coverage), and 0.24 at worst, where no atom of the slab had moved by over 0.8 Å. Where one had, it was 0.037 eV a copy on average over 69 counts (11% of their mean change with coverage), and 0.23 at worst.", "In 54 random cases with no spin in the narrower cells, VASP's r²SCAN+rVV10 gave the changes in a copy's mean energy with coverage within 0.011 eV of this program's on average (2.4% of their mean size), and 0.05 eV at worst."], "search": "At each count the learned potential PET-MAD began 64 to 96 relaxations, of ordered and random arrangements and of changes to the lowest. Another learned potential also ranked the lowest, with short anneals. DFT relaxed up to 4 of each count, and a lower one may exist.", "reaction": "Pt(solid) + 5 CH4(g) → Pt(Cp)* + 7.5 H2(g)", "how_to_read": "A further copy's energy is the mean for those added since the row before. Structures have z from the clean slab's highest atom, and leave out H. Distances between copies leave out H.", "clean_face_in_rev-vdW-DF2": {"sides_Å": [[12.19, 0.0], [-6.09, 10.55]], "repeats_of_its_smallest_cell": 19, "work_function_eV": 5.95, "highest_atoms_Å": "Pt -1.60 6.85 -2.30; Pt -1.92 9.63 -2.30; Pt 1.61 0.18 -2.30; Pt 1.29 2.96 -2.30; Pt 0.96 5.74 -2.30; Pt 0.64 8.51 -2.30; Pt 3.85 1.85 -2.30; Pt 3.53 4.63 -2.30; Pt 3.21 7.40 -2.30; Pt 2.89 10.18 -2.30; Pt 6.42 0.74 -2.30; Pt 6.10 3.52 -2.30; Pt 5.78 6.29 -2.30; Pt 5.45 9.07 -2.30; Pt 8.66 2.40 -2.30; Pt 8.34 5.18 -2.30; Pt -4.17 7.96 -2.30; Pt 11.23 1.29 -2.30; Pt -1.28 4.07 -2.30; Pt -3.20 6.67 0.00; Pt -3.52 9.45 0.00; Pt 0.01 0.00 0.00; Pt -0.31 2.78 0.00; Pt -0.63 5.56 0.00; Pt -0.96 8.34 0.00; Pt 2.25 1.67 0.00; Pt 1.93 4.45 0.00; Pt 1.61 7.23 0.00; Pt 1.29 10.01 0.00; Pt 4.82 0.56 0.00; Pt 4.50 3.34 0.00; Pt 4.18 6.12 0.00; Pt 3.86 8.89 0.00; Pt 7.06 2.23 0.00; Pt 6.74 5.01 0.00; Pt 6.42 7.78 0.00; Pt 9.63 1.12 0.00; Pt 9.31 3.89 0.00"}, "layers": [{"copies": 1, "per_nm²": 0.8, "each_further_copy_eV": {"rev-vdW-DF2": 5.04, "r²SCAN+rVV10": 5.57, "optB88-vdW": 5.03, "RPBE": 6.15, "range": "1.12 eV, 21% of their mean size (0.54 eV without RPBE)", "signs": "agree"}, "in_rev-vdW-DF2": {"copies_by_their_bonds": {"Pt to 3 Pt": 1}, "bonds_to_the_slab_Å": {"Pt–Pt": "2.58"}, "mean_bader_charge_e": 0.4, "work_function_eV": 4.63, "largest_move_of_a_slab_atom_Å": 0.06, "structure_Å": "Pt 5.14 4.83 2.02; C 4.33 5.75 3.91; C 4.01 4.35 3.91; C 5.24 3.61 3.91; C 6.32 4.55 3.92; C 5.76 5.88 3.91"}}, {"copies": 2, "per_nm²": 1.6, "each_further_copy_eV": {"rev-vdW-DF2": 5.33, "r²SCAN+rVV10": 5.87, "optB88-vdW": 5.28, "RPBE": 6.52, "range": "1.24 eV, 22% of their mean size (0.59 eV without RPBE)", "signs": "agree"}, "mean_of_all_copies_eV": {"rev-vdW-DF2": 5.19, "r²SCAN+rVV10": 5.72, "optB88-vdW": 5.16, "RPBE": 6.34}, "in_rev-vdW-DF2": {"copies_by_their_bonds": {"Pt to 3 Pt": 2}, "bonds_to_the_slab_Å": {"Pt–Pt": "2.58 to 2.59"}, "to_the_nearest_other_copy_Å": "3.84", "mean_bader_charge_e": 0.28, "work_function_eV": 4.11, "largest_move_of_a_slab_atom_Å": 0.07, "structure_Å": "Pt 5.18 4.78 2.02; C 6.27 5.43 3.89; C 4.91 5.86 3.99; C 4.07 4.70 4.00; C 4.92 3.55 3.90; C 6.28 4.00 3.84; Pt -0.05 7.06 2.02; C 0.15 5.95 3.99; C 1.05 7.07 4.00; C 0.27 8.27 3.91; C -1.11 7.90 3.83; C -1.19 6.47 3.88"}}, {"copies": 3, "per_nm²": 2.3, "each_further_copy_eV": {"rev-vdW-DF2": 5.05, "r²SCAN+rVV10": 5.29, "optB88-vdW": 5.15, "RPBE": 8.33, "range": "3.28 eV, 55% of their mean size (0.24 eV without RPBE)", "signs": "agree"}, "mean_of_all_copies_eV": {"rev-vdW-DF2": 5.14, "r²SCAN+rVV10": 5.58, "optB88-vdW": 5.15, "RPBE": 7.0}, "in_rev-vdW-DF2": {"copies_by_their_bonds": {"C to 1 Pt (×2); Pt to 3 Pt": 1, "C to 1 Pt (×3); Pt to 3 Pt": 1, "C to 1 Pt; Pt to 3 Pt": 1}, "bonds_to_the_slab_Å": {"C–Pt": "2.08 to 2.19", "Pt–Pt": "2.64 to 2.75"}, "to_the_nearest_other_copy_Å": "2.68 to 2.69", "contacts_of_bonding_length_between_copies": {"Pt–Pt": 3}, "mean_bader_charge_e": 0.02, "work_function_eV": 4.13, "largest_move_of_a_slab_atom_Å": 0.36, "structure_Å": "Pt 2.43 5.88 2.01; C -0.65 6.09 2.21; C -0.67 7.60 2.21; C 0.50 8.03 2.95; C 1.17 6.92 3.51; C 0.55 5.70 3.00; Pt 3.07 3.28 2.07; C 4.26 0.34 2.22; C 2.94 -0.40 2.06; C 1.91 0.67 2.28; C 2.52 1.65 3.22; C 3.95 1.54 3.05; Pt 5.13 5.00 2.03; C 6.60 7.64 2.35; C 7.82 6.92 2.78; C 7.50 5.86 3.59; C 6.06 5.83 3.80; C 5.49 6.89 3.02"}}, {"copies": 4, "per_nm²": 3.1, "each_further_copy_eV": {"rev-vdW-DF2": 4.7, "r²SCAN+rVV10": 5.18, "optB88-vdW": 4.66, "RPBE": 6.72, "range": "2.06 eV, 39% of their mean size (0.52 eV without RPBE)", "signs": "agree"}, "mean_of_all_copies_eV": {"rev-vdW-DF2": 5.03, "r²SCAN+rVV10": 5.48, "optB88-vdW": 5.03, "RPBE": 6.93}, "in_rev-vdW-DF2": {"copies_by_their_bonds": {"C to 1 Pt; Pt to 3 Pt": 2, "C to 1 Pt (×2); Pt to 3 Pt": 1, "C to 1 Pt (×3); Pt to 3 Pt": 1}, "bonds_to_the_slab_Å": {"C–Pt": "2.09 to 2.19", "Pt–Pt": "2.66 to 2.74"}, "to_the_nearest_other_copy_Å": "2.14 to 2.69", "contacts_of_bonding_length_between_copies": {"Pt–Pt": 4, "C–Pt": 1}, "mean_bader_charge_e": 0.0, "work_function_eV": 3.98, "largest_move_of_a_slab_atom_Å": 0.38, "structure_Å": "Pt 2.42 5.85 2.06; C -0.60 5.82 2.36; C -0.61 7.26 2.74; C 0.46 7.56 3.54; C 1.23 6.35 3.80; C 0.60 5.28 3.06; Pt 2.93 3.03 2.07; C 4.39 0.27 2.16; C 3.09 -0.49 2.24; C 2.15 0.34 3.10; C 2.94 1.49 3.61; C 4.22 1.52 2.96; Pt 4.92 4.87 2.08; C 6.87 7.39 2.23; C 8.17 6.61 2.07; C 7.76 5.18 2.30; C 6.60 5.22 3.23; C 5.98 6.51 3.07; Pt 12.81 1.42 2.05; C 9.68 1.10 2.29; C 10.81 1.88 2.89; C 11.52 1.02 3.79; C 10.88 -0.30 3.73; C 9.82 -0.26 2.88"}}, {"copies": 5, "per_nm²": 3.9, "each_further_copy_eV": {"rev-vdW-DF2": 7.75, "r²SCAN+rVV10": 8.45, "optB88-vdW": 7.63, "RPBE": 9.18, "range": "1.55 eV, 19% of their mean size (0.82 eV without RPBE)", "signs": "agree"}, "mean_of_all_copies_eV": {"rev-vdW-DF2": 5.58, "r²SCAN+rVV10": 6.07, "optB88-vdW": 5.55, "RPBE": 7.38}, "in_rev-vdW-DF2": {"copies_by_their_bonds": {"Pt to 3 Pt": 2, "C to 1 Pt (×2); Pt to 3 Pt": 2, "C to 1 Pt; Pt to 3 Pt": 1}, "bonds_to_the_slab_Å": {"C–Pt": "2.09 to 2.13", "Pt–Pt": "2.63 to 2.88"}, "to_the_nearest_other_copy_Å": "2.19 to 2.86", "contacts_of_bonding_length_between_copies": {"Pt–Pt": 4, "C–Pt": 2}, "mean_bader_charge_e": 0.03, "work_function_eV": 3.96, "largest_move_of_a_slab_atom_Å": 0.37, "structure_Å": "Pt 2.29 5.77 2.17; C 0.25 6.12 3.28; C 0.90 7.39 3.13; C 2.14 7.34 3.85; C 2.27 6.04 4.42; C 1.10 5.28 4.07; Pt 2.88 3.06 2.04; C 3.99 0.15 2.29; C 2.84 -0.81 2.20; C 1.76 -0.22 3.04; C 2.25 0.98 3.65; C 3.53 1.36 3.06; Pt 4.86 4.94 2.12; C 6.78 7.06 2.24; C 7.48 5.71 2.21; C 6.80 4.84 3.20; C 5.80 5.60 3.90; C 5.59 6.79 3.11; Pt 12.89 1.45 2.09; C 9.83 1.36 2.17; C 9.76 2.76 2.65; C 10.72 2.99 3.59; C 11.49 1.77 3.79; C 10.97 0.77 2.90; Pt 6.78 0.78 2.27; C 6.30 -0.52 4.99; C 5.52 0.51 5.52; C 6.10 1.74 5.15; C 7.28 1.49 4.38; C 7.41 0.06 4.27"}}, {"copies": 7, "per_nm²": 5.4, "each_further_copy_eV": {"rev-vdW-DF2": 7.31, "r²SCAN+rVV10": 8.05, "optB88-vdW": 7.01, "RPBE": 9.14, "range": "2.13 eV, 27% of their mean size (1.04 eV without RPBE)", "signs": "agree"}, "mean_of_all_copies_eV": {"rev-vdW-DF2": 6.07, "r²SCAN+rVV10": 6.64, "optB88-vdW": 5.97, "RPBE": 7.88}, "in_rev-vdW-DF2": {"copies_by_their_bonds": {"Pt to 3 Pt": 5, "C to 1 Pt (×2); Pt to 3 Pt": 1, "C to 1 Pt; Pt to 3 Pt": 1}, "bonds_to_the_slab_Å": {"C–Pt": "2.08 to 2.16", "Pt–Pt": "2.59 to 2.96"}, "to_the_nearest_other_copy_Å": "2.13 to 3.00", "contacts_of_bonding_length_between_copies": {"Pt–Pt": 5, "C–Pt": 1}, "mean_bader_charge_e": 0.03, "work_function_eV": 4.31, "largest_move_of_a_slab_atom_Å": 0.41, "structure_Å": "Pt -1.88 2.50 2.09; C -1.58 0.40 4.79; C -1.90 1.57 5.56; C -1.35 2.67 4.94; C -0.63 2.24 3.74; C -0.82 0.79 3.69; Pt 3.29 0.69 2.25; C 3.55 -0.72 4.83; C 3.95 -0.13 6.00; C 3.23 1.12 6.16; C 2.39 1.29 5.09; C 2.56 0.15 4.17; Pt 5.60 6.68 2.12; C 6.24 8.01 3.89; C 4.82 7.96 3.67; C 4.25 7.33 4.84; C 5.28 7.02 5.73; C 6.50 7.43 5.16; Pt -2.19 5.13 2.07; C -1.89 6.34 3.78; C -3.14 6.71 3.17; C -2.92 7.73 2.14; C -1.44 7.97 2.09; C -0.91 6.79 2.84; Pt 7.80 3.58 2.18; C 7.00 4.16 4.11; C 7.34 3.34 5.28; C 6.60 2.21 5.27; C 5.73 2.17 4.06; C 6.02 3.44 3.37; Pt 2.65 3.24 2.17; C 3.45 4.42 4.95; C 2.18 4.47 5.55; C 1.24 4.82 4.57; C 1.91 5.02 3.32; C 3.31 4.78 3.56; Pt -0.14 11.32 2.48; C 1.05 8.67 3.91; C 0.90 10.07 4.16; C 1.73 10.81 3.25; C 2.30 9.80 2.31; C 1.90 8.49 2.84"}}], "denser_layers": "With 8 copies PET-MAD's relaxations left no such layer: two copies came within bonding distance (21 starts); a copy rose out of contact with the slab (7 starts); a copy broke up (4 starts). DFT didn't try that count. So the last row is where the search ended, and a real layer may saturate before or after it.", "unevenness": "In rev-vdW-DF2 these counts lie above patches of a thinner and a denser layer: 2 (0.31 eV a cell), 3 (0.33 eV a cell), 5 (0.29 eV a cell). Either the copies gather into islands, or the cell or the search missed a lower arrangement.", "whether_the_methods_agree_on_further_copies": {"margin_eV": 0.05, "on_each_member's_sign": {"agree": 6, "disagree": 0}, "on_each_pair's_order": {"agree": 10, "disagree": 4, "too_close_to_tell": 1}}, "run_times": ["a search for a fragment's layers with the learned potential PET-MAD (175 atoms): 4,753 s on 16 vCPUs (AMD EPYC).", "anneals by molecular dynamics, and relaxations with a learned potential, and not DFT, 6 runs (87 to 153 atoms): 104 to 152 s each on one shared H100.", "relaxations with a learned potential, and not DFT, 6 runs (87 to 153 atoms): 1 to 4 s each on one shared H100.", "rev-vdW-DF2 relaxation of a slab in our DFT code, 25 runs (76 to 153 atoms): 60 to 2,406 s each on 16 vCPUs (AMD EPYC, Intel Xeon).", "rev-vdW-DF2 single point on a slab in our DFT code, with a search for lower electronic states, 8 runs (76 to 153 atoms): 122 to 2,786 s each on 16 vCPUs (AMD EPYC, Intel Xeon).", "r²SCAN+rVV10 single point on a slab in our DFT code, with a search for lower electronic states, 7 runs (76 to 153 atoms): 263 to 678 s each on 16 vCPUs (AMD EPYC, Intel Xeon).", "optB88-vdW single point on a slab in our DFT code, with a search for lower electronic states, 7 runs (76 to 153 atoms): 103 to 224 s each on 16 vCPUs (AMD EPYC, Intel Xeon).", "RPBE single point on a slab in our DFT code, with a search for lower electronic states, 7 runs (76 to 153 atoms): 88 to 277 s each on 16 vCPUs (AMD EPYC, Intel Xeon)."]}